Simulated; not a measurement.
{"formula": "NiTi(PO4)2", "space_group": "R3", "property": "effective masses", "method": {"name": "r²SCAN+U without spin–orbit coupling or phonons, as the bare bands' conductivity masses, averaged over each edge's carriers at 300 K", "program": "The DFT code and BoltzTraP2 26.3.1"}, "notes": ["A carrier's mass is the harmonic mean over directions.", "The distance to the next band is the least at one k-point, among the states within 0.1 eV of the edge.", "The moments are held in their order, which a real crystal may have lost at 300 K. Another order, even of nearly the same energy, can halve or double a heavy mass.", "Values are capped at 50 mₑ. A heavier mass is only rough, and the interpolation's noise can make it far too light.", "These masses can depend strongly on the U, and with the same U two codes differed by a quarter in one of our tests. Real carriers in such a crystal may hop as small polarons, which are left out.", "The remaining notes are on the crystal's structure and ground state.", "In our tests on oxides of divalent Mn or Ni, the gap in r²SCAN with a U was mostly too narrow, by up to 1.8 eV.", "r²SCAN+U can choose the wrong magnetic order, or give one to a crystal that really has none."], "caution": "Some of these results are doubtful; see the notes after them.", "values": {"electron_mass_mₑ": 25, "electron_masses_by_direction_mₑ": {"in the ab plane": 41, "along c": 14}, "electron_density_of_states_mass_mₑ": 11, "effective_density_of_conduction_states_at_300_K_per_cm3": 9.1e+20, "distance_to_the_next_conduction_band_of_its_spin_eV": 0.0, "hole_mass_mₑ": "over 50", "hole_masses_by_direction_mₑ": {"in the ab plane": "over 50", "along c": "over 50"}, "hole_density_of_states_mass_mₑ": 22, "effective_density_of_valence_states_at_300_K_per_cm3": 2.6e+21, "distance_to_the_next_valence_band_of_its_spin_eV": 0.0}, "structure": {"cell": {"a": 8.543, "c": 20.365}, "sites": [["Ni", "3a", 0, 0, 0], ["Ni", "3a", 0, 0, 0.1381], ["Ni", "3a", 0, 0, 0.4992], ["Ti", "3a", 0, 0, 0.3527], ["Ti", "3a", 0, 0, 0.6427], ["Ti", "3a", 0, 0, 0.8556], ["P", "9b", 0.0379, 0.6681, 0.4149], ["P", "9b", 0.0387, 0.3714, 0.9121], ["O", "9b", 0.0062, 0.1923, 0.3073], ["O", "9b", 0.0044, 0.8109, 0.8096], ["O", "9b", 0.0196, 0.1822, 0.9234], ["O", "9b", 0.0177, 0.8373, 0.4236], ["O", "9b", 0.1303, 0.4626, 0.8504], ["O", "9b", 0.1592, 0.6924, 0.3556], ["O", "9b", 0.1659, 0.6895, 0.7357], ["O", "9b", 0.1641, 0.4907, 0.2425]], "relaxed_in": "r²SCAN+U (U = 2.4 eV on Ni and 1.4 eV on Ti)", "starting_structure": "a calculated one from the Materials Project"}, "ground_state": {"method": "r²SCAN+U", "program": "dft", "energy_above_hull_meV_per_atom": 23, "magnetic_order": "antiferromagnetic"}, "notes_on_the_results": {"notes": ["Holes: 89 mₑ in the ab plane and 780 along c, with a harmonic mean of 130. Their density-of-states mass, with all bands and valleys, is 22.1 mₑ. At the edge's own wavevector, the next band of its spin lies 0.03 eV lower. Among the states within 0.1 eV of the edge, that vertical distance falls to zero.", "The magnetic cell is twice as large as the crystal's primitive cell. That folds the bands, so the next band can be the same one, brought from another wavevector.", "The interpolation failed our checks on a uniform k-mesh of 64 points, so these masses are from one of 196, with any finer points near the band edges."], "on_the_method": {"known_error": "We have no test on magnets or on bands as narrow as its electrons' and holes', whose masses depend strongly on the functional and the U, and whose real carriers often hop as small polarons."}}, "run_times": {"this_property": ["r²SCAN+U single point with band energies, 15 runs (72 atoms, 49 k-points, spin-polarised): from 60 s (bands at 1 k-point) to 10 min (bands at 160 k-points) on 16 vCPUs, summing to 93 min.", "BoltzTraP2, band interpolation and Boltzmann transport, 2 runs (72 atoms, 44 bands): 5 s (28 irreducible k-points) and 10 s (230 irreducible k-points) on 4 vCPUs (AMD EPYC).", "Together these used 25 vCPU-hours."]}}